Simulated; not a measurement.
{"formula": "Zr2Pd3In", "space_group": "P-3m1", "property": "relaxed structure and formation energy", "method": {"name": "r²SCAN", "program": "dft", "known_error": "On alloys and other crystals with few anions or none in our tests, it missed measured formation enthalpies by 0.05 eV per atom and volumes by 1.5% on average. Its competing phases and elements may have used any of our builds. Put on one zero, their energies agreed within 0.13 meV per atom in nine of ten, but about one magnetic run in fifty ended in another state."}, "notes": ["A learned potential took the relaxation's first steps, and DFT finished it. No distortion of lower symmetry was looked for, except any that an order of spins or orbitals brings, so the crystal may be unstable against one.", "The hull is built from a list of measured and predicted phases of these elements, in the same method. Most of those were relaxed by a learned potential and then loosely by DFT, which in a few left the potential's cell as it was.", "In our tests the cohesive energies of 22 transition metals missed by 0.4 eV per atom on average, and a compound carries its elements' errors in proportion.", "The states at the Fermi level are averaged over about 0.1 eV.", "A label such as Zr1 counts that element's sites, in the structure's order.", "The formation energy is relative to ω-Zr (lower in r²SCAN than its usual form), fcc Pd (ferromagnetic in r²SCAN, unlike the real metal; the moments lower that metal by about 10 meV per Pd atom) and tetragonal In.", "Our list of phases has no other structure of this formula, so none was compared."], "structure": {"cell": {"a": 4.679, "c": 11.578}, "sites": [["Zr", "1a", 0, 0, 0], ["Zr", "1b", 0, 0, 0.5], ["Zr", "2d", "1/3", "2/3", 0.1807], ["Pd", "2c", 0, 0, 0.2404], ["Pd", "2d", "1/3", "2/3", 0.4273], ["Pd", "2d", "1/3", "2/3", 0.939], ["In", "2d", "1/3", "2/3", 0.6681]], "relaxed_in": "r²SCAN", "before_relaxation": {"source": "a calculated one from the Alexandria database", "space_group": "P-3m1", "cell": {"a": 4.721, "c": 11.605}, "sites": [["Zr", "1a", 0, 0, 0], ["Zr", "1b", 0, 0, 0.5], ["Zr", "2d", "1/3", "2/3", 0.1806], ["Pd", "2c", 0, 0, 0.2405], ["Pd", "2d", "1/3", "2/3", 0.4277], ["Pd", "2d", "1/3", "2/3", 0.9382], ["In", "2d", "1/3", "2/3", 0.6695]]}}, "values": {"formation_energy_eV_per_atom": -0.697, "energy_above_hull_meV_per_atom": 62, "cohesive_energy_eV_per_atom": 5.04, "band_gap_eV": 0.0, "states_at_fermi_level_per_eV_per_atom": 0.62, "unenhanced_sommerfeld_coefficient_mJ_per_K2_per_mol_of_atoms": 1.46, "density_g_per_cm3": 9.33, "volume_Å3_per_atom": 18.29, "magnetic_order": "none", "dimensions_of_bonding": 3, "is_polar": false, "nearest_neighbours_Å": {"Zr–Pd": 2.78, "Pd–In": 2.79}, "neighbours": {"Zr1": "8 Pd (2 at 2.78 and 6 at 2.79 Å) and 6 Zr at 3.42 Å", "Zr2": "8 Pd (6 at 2.83 and 2 at 3.01 Å) and 6 In at 3.33 Å", "Zr3": "8 Pd at 2.79 to 3.04 Å, 3 In at 3.22 Å and 3 Zr at 3.42 Å", "Pd1": "5 Zr (1 at 2.78, 3 at 2.79 and 1 at 3.01 Å) and 3 In at 2.90 Å", "Pd2": "4 In (1 at 2.79 and 3 at 2.92 Å), 4 Zr (3 at 2.83 and 1 at 2.85 Å) and 3 Pd at 3.18 Å", "Pd3": "7 Zr (3 at 2.79, 1 at 2.80 and 3 at 3.04 Å), 3 Pd at 3.05 Å and 1 In at 3.14 Å", "In": "8 Pd at 2.79 to 3.14 Å and 6 Zr (3 at 3.22 and 3 at 3.33 Å)"}, "lowest_mixture_of_other_formulas": [{"formula": "Zr2Pd2In", "space_group": "P4_2/mnm", "share_of_atoms": 0.556, "formation_energy_eV_per_atom": -0.726, "structure_is_from": "the Materials Project"}, {"formula": "ZrPd3", "space_group": "P6_3/mmc", "share_of_atoms": 0.222, "formation_energy_eV_per_atom": -0.847, "structure_is_from": "the Materials Project"}, {"formula": "Pd2ZrIn", "space_group": "Fm-3m", "share_of_atoms": 0.222, "formation_energy_eV_per_atom": -0.752, "structure_is_from": "the Materials Project"}], "energy_above_that_mixture_meV_per_atom": 62}, "notes_on_the_results": {"notes": ["No lower state came from starting with parallel or opposed spins."]}, "run_times": {"relaxation_and_ground_state": ["The learned potential PET-MAD, first guess at the structure, which DFT may not use (12 atoms): 16 s on 4 vCPUs (AMD EPYC).", "r²SCAN single point, 9 runs (12 atoms): from 5 s (144 k-points, light settings) to 12 s (540 k-points) on 4 vCPUs (AMD EPYC), summing to 77 s.", "r²SCAN single point, 2 runs (24 atoms, 72 k-points, spin-polarised, light settings): 23 to 30 s each on 16 vCPUs (Intel Xeon).", "r²SCAN relaxation (12 atoms, 243 k-points, 5 steps): 19 s on 16 vCPUs (Intel Xeon).", "r²SCAN single point with band energies (12 atoms, 243 k-points, bands at 139 k-points): 13 s on 16 vCPUs (Intel Xeon).", "Together these used 29 vCPU-minutes."]}}